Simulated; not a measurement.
{"formula": "TiMnSi", "space_group": "P-62m", "property": "orbital make-up of the electronic states", "method": {"name": "r²SCAN, with Löwdin's projections of the states", "program": "our DFT code", "known_error": "In our tests on 61 crystals, our DFT code and VASP agreed within 0.05 eV on a centre and 1 point on a share nine times in ten, but another choice of orbitals often changes a share by 10 to 60% of itself, and typically moves a centre by 0.1 eV, or by 0.3 for an early metal's d and 0.7 for a metal's p."}, "notes": ["Our DFT code projects the states on free atoms' orbitals, made orthogonal by Löwdin's method, and our own script averages over energy, so counts and shares are approximate.", "A shell's centre is the mean energy of the middle 80% of its filled states, over all its element's atoms, and its marks are the means around their 10% and 90% points. Its count includes its share of the bonds, so a formally empty shell has one too.", "Energies are from the Fermi level, and states are counted down to −12 eV, or −17 for Ti 3d and Si 3p. A shell may have gaps between its marks, so its centre is a mean and needn't be a level. Weight in a distant band can pull a mark far out, and the centre too.", "Densities of states are of both spins, and are converged to about 5%, except beside narrow peaks and in dips. Those at the Fermi level are averaged over about 0.1 eV, so beside a steep edge they take in its tail.", "The rest of the states lies in shells that aren't named, such as most elements' outer s, or in no orbital, as between the atoms. Most metals' empty p shells aren't projected on, so their neighbours' counts and shares take in part of that weight.", "The remaining notes are on the crystal's structure and ground state.", "r²SCAN can give a metal moments that are too large, or that the real one lacks, and can choose the wrong order.", "r²SCAN's large moments on Mn made several metals' volumes over 5% too large in our tests."], "structure": {"cell": {"a": 6.452, "c": 3.564}, "sites": [["Ti", "3f", 0.4139, 0, 0], ["Mn", "3g", 0.7502, 0, 0.5], ["Si", "1a", 0, 0, 0], ["Si", "2d", "1/3", "2/3", 0.5]], "relaxed_in": "r²SCAN", "starting_structure": "a calculated one from the Alexandria database"}, "values": {"filled_shells": {"Ti 3d": {"electrons_per_atom": 3.0, "centre_eV": -1.89, "lower_mark_eV": -5.1, "upper_mark_eV": -0.5}, "Mn 3d": {"electrons_per_atom": 5.7, "centre_eV": -2.74, "lower_mark_eV": -4.5, "upper_mark_eV": -0.9}, "Si 3p": {"electrons_per_atom": 3.3, "centre_eV": -3.48, "lower_mark_eV": -5.5, "upper_mark_eV": -1.3}}, "states_at_the_fermi_level_per_eV_per_atom": 0.44, "mean_states_per_eV_per_atom_in_ranges_from_the_fermi_level": {"−1.5 to 0 eV": 0.74, "−0.3 to 0 eV": 0.39, "0 to 0.3 eV": 0.5, "0 to 1.5 eV": 0.79}, "shares_at_the_fermi_level_percent": {"Ti 3d": 47, "Mn 3d": 32, "Si 3p": 15, "the rest": 6}, "states_at_the_fermi_level_per_eV_per_atom_of_its_element": {"Ti 3d": 0.63, "Mn 3d": 0.42, "Si 3p": 0.19}}, "ground_state": {"method": "r²SCAN", "program": "our DFT code", "energy_above_hull_meV_per_atom": 0, "magnetic_order": "ferrimagnetic"}, "notes_on_the_results": {"notes": ["Within 1.5 eV of the Fermi level the density of states, per eV and atom and averaged over about 0.1 eV, is highest (1.25) at −1.35 eV. It stays above half of that from −1.68 to −0.58 eV, which reaches beyond those 1.5 eV. Within 1.5 eV of the Fermi level it is lowest (0.39) at −0.10 eV."]}, "run_times": {"this_property": ["Our DFT code, r²SCAN single point with density of states (9 atoms, 490 k-points, 2,592-point k-mesh for the density of states, spin-polarised): 49 s on 16 vCPUs (AMD EPYC)."]}}